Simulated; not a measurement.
{"formula": "CuBi", "space_group": "Pmma", "property": "Seebeck coefficient against doping and temperature", "of": {"carriers": "holes"}, "method": {"name": "Boltzmann equation at a constant relaxation time, on HSE06's bands with spin–orbit coupling, as our own script fitted them to its levels and r²SCAN's", "program": "The DFT code and BoltzTraP2 26.3.1", "known_error": "In our tests on five undoped semimetals at 300 K, it had the wrong sign in two, and missed the measured coefficients by 8 to 79 μV/K, while it gave another, Fe₂VAl, a false gap of about 1 eV. In later tests with the DFT code on ScAs and WSi₂, whose bands overlap by over 1 eV, it had the right signs, and missed their small coefficients by up to 7 μV/K. Our only test on a doped crystal whose bands overlap by over 0.1 eV in r²SCAN was Cu₃SbSe₄, which is really a semiconductor, and there it missed measured coefficients by up to 370 μV/K."}, "notes": ["Each mass is that of one parabolic band with as many holes and the same conductivity or Seebeck coefficient. Those are of the holes alone, and count the undoped crystal's own among them. The Seebeck mass is null where no such band was found.", "The values without an axis are for grains of all orientations side by side.", "While one sign of carrier conducts, the coefficient depends on how the relaxation time changes with energy, and not on its length. The second set of values has scattering in proportion to the density of states, which in doped crystals missed measurements by more, nearly always falling short, and sometimes had the wrong sign. Among undoped semimetals it had the measured sign in CoSi, NbP, NbAs, TaAs and ScAs, but on r²SCAN's bands not in Fe₂VAl.", "Doping only moves the Fermi level in the static crystal's bands, which is crude at 10²¹ per cm³. Phonon drag and polarons are left out, and whether the crystal can be so doped or so heated isn't calculated.", "The remaining notes are on the crystal's structure and ground state.", "The measured crystal that matches it was made under high pressure, and may be only metastable at normal pressure."], "caution": "Some of these results are doubtful; see the notes after them.", "structure": {"cell": {"a": 5.12, "b": 4.217, "c": 8.024}, "sites": [["Cu", "2a", 0, 0, 0], ["Cu", "2f", 0.25, 0.5, 0.0784], ["Bi", "2e", 0.25, 0, 0.3115], ["Bi", "2f", 0.25, 0.5, 0.7459]], "relaxed_in": "r²SCAN+rVV10", "starting_structure": "a measured one from the Crystallography Open Database"}, "values": {"seebeck_coefficient_microvolt_per_K": null}, "ground_state": {"method": "r²SCAN+rVV10", "program": "dft", "energy_above_hull_meV_per_atom": 78, "magnetic_order": "none"}, "notes_on_the_results": {"notes": ["The interpolation misses further points by about 12 meV, which is more than our check allows. So the figures are only a guide, and aren't counted as this crystal's values.", "The bands are r²SCAN's, corrected by a fit to HSE06's own levels at 52 k-points. Near the edges the fit misses a point that is left out of it by about 10 meV, on average.", "The bands have an overlap of 2.20 eV, against an overlap of 2.02 eV in r²SCAN with spin–orbit coupling. A narrow gap or an overlap can change much with the method, and these results with it. HSE06 was made self-consistent on a thin k-mesh, which can widen a narrow gap by about 0.05 eV.", "Within 0.3 eV of their top, the valence bands have maxima at a point near k = (0, 0, 0.25) (2 valleys). Here k is in the reciprocal axes of the conventional cell. Valleys with a barrier of under 15 meV between them count as one.", "BoltzTraP2 interpolated the bands from 807 k-points that symmetry leaves distinct, and misses further points in and around the overlap by about 12 meV.", "If the real crystal has a gap, even HSE06 may leave it too narrow or closed, since the structure was relaxed without one, which can move the bonds that set it.", "The undoped crystal's own electrons and holes change the coefficient by 10 μV/K or more up to 10²¹ per cm³ at 300 K, up to 10²¹ at 600 K and up to 10²¹ at 900 K, and the second set's often at heavier doping and lower temperature too. Those values, of which some even have their sign reversed, hang on the overlap, and on giving electrons and holes the same relaxation time.", "The undoped values hang on the overlap, and the coefficient above all on the assumption that electrons and holes have the same relaxation time.", "No doping that was calculated gives the coefficient the carriers' own sign, so they have no power factor.", "The remaining notes are on the crystal's structure and ground state.", "Learned potentials relaxed some other structures of this formula and put them higher, and DFT didn't calculate them, so one may still be lower."]}, "run_times": {"this_property": ["r²SCAN single point, 2 runs (8 atoms): 7 s (48 k-points) and 19 s (504 k-points) on 4 vCPUs (AMD EPYC).", "r²SCAN single point with band energies (8 atoms, 252 k-points, bands at 240 k-points): 14 s on 16 vCPUs (AMD EPYC).", "r²SCAN+SOC single point with band energies, 14 runs (8 atoms, 320 k-points): from 19 s (bands at 20 k-points) to 49 s (bands at 95 k-points) on 16 vCPUs, summing to 8.2 min.", "Gaussian-process model of a hybrid's correction to the bands, 4 runs: 1 to 2 s each on 4 vCPUs, summing to 5 s.", "HSE06+SOC single point with band energies, 3 runs (8 atoms, 24 k-points, light settings): from 7.5 min (bands at 12 k-points) to 11 min (bands at 18 k-points) on 16 vCPUs (AMD EPYC), summing to 28 min.", "BoltzTraP2, band interpolation and Boltzmann transport (8 atoms, 12 bands, 807 irreducible k-points): 34 s on 4 vCPUs (AMD EPYC).", "BoltzTraP2, band interpolation and search for valleys (8 atoms, 12 bands, 807 irreducible k-points): 26 s on 4 vCPUs (AMD EPYC).", "Together these used 9.7 vCPU-hours."]}}